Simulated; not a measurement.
{"formula": "Sr3SiO5", "space_group": "I4/mcm", "property": "lattice thermal conductivity", "of": {"temperature_K": 300}, "method": {"name": "harmonic phonons by finite displacements in r²SCAN", "program": "Our DFT code for the forces and phonopy 4.13 for the interpolation, with our own scripts for the force constants and sums", "known_error": "In our tests of r²SCAN, 11 of 136 crystals with a measured structure had an imaginary mode, and in 7 crystals whose lowest mode was at 20i to 73i cm⁻¹, VASP's lay within 9 cm⁻¹ of it."}, "notes": ["Wavevectors q are in the reciprocal axes of the conventional cell.", "The remaining notes are on the crystal's structure and ground state.", "The gap in r²SCAN is typically 20 to 30% too narrow, by our tests."], "structure": {"cell": {"a": 6.868, "c": 10.816}, "sites": [["Sr", "4a", 0, 0, 0.25], ["Sr", "8h", 0.1817, 0.6817, 0], ["Si", "4b", 0, 0.5, 0.25], ["O", "4c", 0, 0, 0], ["O", "16l", 0.1331, 0.6331, 0.3421]], "relaxed_in": "r²SCAN", "starting_structure": "a calculated one from the Materials Project"}, "values": {"conductivity_W_per_m_K": null}, "ground_state": {"method": "r²SCAN", "program": "our DFT code", "energy_above_hull_meV_per_atom": 11, "magnetic_order": "none"}, "notes_on_the_results": {"notes": ["No conductivity was calculated, since the Boltzmann equation needs every phonon to be real.", "There are imaginary modes at 1 of the 4 wavevectors that were calculated. The lowest calculated mode is 89i cm⁻¹ at the zone-boundary point q = (0, 0, 1). It has 99% of its kinetic energy on O. O moves furthest. So the crystal would distort at 0 K, unless zero-point motion prevents it. Heat can make such a structure stable, which harmonic phonons can't show.", "The remaining notes are on the crystal's structure and ground state.", "Another structure of this formula, a measured one (COD 4001112) in space group P4/ncc, lies 5 meV per atom below the crystal."]}, "run_times": {"this_property": ["Our DFT code, r²SCAN single point, 13 runs (18 atoms, 4×4×4 k-mesh): 14 to 34 s each on 4 vCPUs (AMD EPYC), summing to 5.9 min.", "Our DFT code, r²SCAN single point, 29 runs (36 atoms, 32 k-points): 11 to 33 s each on 16 vCPUs (AMD EPYC), summing to 8.8 min.", "Our DFT code, r²SCAN DFPT permittivity and Born charges with their ground state (18 atoms, 75 k-points, further k-points of its own for the field's response): 16 s on 4 vCPUs (AMD EPYC 9R45).", "phonopy, phonon spectrum and thermal properties from given force constants (18 atoms): 12 s on 4 vCPUs (Intel Xeon).", "phonopy, phonon density of states from given force constants (18 atoms): 5 s on 4 vCPUs (Intel Xeon).", "Together these used 2.8 vCPU-hours."]}}